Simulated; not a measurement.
{"material": "amorphous Ta₀.₉Nb₀.₁O₂.₁₄N₀.₂₄ on monolayer WSe₂", "family": "amorphous insulators on monolayer channels", "design": {"channel": "WSe2", "host": "Ta", "guest": "Nb", "share": 0.1, "nitrogen": 0.1}, "what": "one periodic stack of amorphous Ta₀.₉Nb₀.₁O₂.₁₄N₀.₂₄ and monolayer WSe₂, with two interfaces", "formula": "Nb4Ta31W12H8N9O78Se24", "method": "A stack is periodic, with one perfect trigonal prismatic sheet of 12 formula units between the two faces of a film of the insulator. The film was melted and quenched alone by the learned potential PET-MAD, with every mass set to 25 u, and four hydrogens on each face, which extra anions balance (two H₂O in an oxide). Restraints kept it within 21 Å, the anions apart, and each hydrogen on an anion near its face. That potential, with D3's dispersion, laid the sheet on the film and set the stack's height. Then r²SCAN+rVV10 relaxed its atoms for up to about eight steps at Γ, and r²SCAN at one other k-point lined up the sheet and the film's middle by the potentials at their atoms. The insulator's edges are medians over 6 cells of the glass alone, which PET-MAD quenched and r²SCAN relaxed. They are from PBE0 with 1/ε∞ of exact exchange, in one snapshot of PET-MAD's zero-point and 300 K vibrations. The sheet is cut from the 2H crystal, as r²SCAN+rVV10 relaxes that. Its edges are the free sheet's in HSE06, each moved as spin–orbit coupling moves r²SCAN's. The code is our DFT code, but for the crystal, the spin–orbit shifts and the glass's ε∞, which are VASP's.", "check_against_measurements": {"summary": "This method failed its check, against 20 barriers for holes by photoemission on MoS₂ and WS₂ of one or more layers. A change of insulator was 1.31 eV off (root mean square), where 0.5 was allowed and predicting no change gives 1.28. The values were 1.0 eV off, and the worst, one each of TiO₂ and ZnO, 2.5 eV. Three changes of channel on silica were 0.95 eV off, against 0.57. Six conduction edges by internal photoemission were from 0.4 eV too low to 1.4 eV too high. These figures are from before hydrogen was tethered to the anions in the melt. The channel's gap, which the barrier for electrons subtracts, is unchecked, as are the density, the permittivity and the bonds.", "properties": {}}, "caveats": ["The barriers rest on the dipoles of the film's faces, which the potential and the assumed amount of hydrogen set, and the standard errors leave that out. The potential feels no long-range field, and nothing keeps a film unpolarised. So a stack's barriers are for the film's middle, between faces whose own can differ by 2 eV. An insulator that is grown on a sheet may meet it quite differently, and its screening of the sheet's gap isn't included.", "A stack has a gap if r²SCAN gives it over 0.3 eV at its one k-point. The others are averaged in, and the mean is unsound if they are the majority.", "By our own rule, a cell is partly crystallised if its cations' strongest Bragg peak is over half a perfect crystal's. Glassy ones have 0.15 to 0.4 of it, and some lie between.", "The hybrid's gaps of these glasses can miss those of real films by about 2 eV either way. Silica's is 9.9 eV against a measured 8.9 (Afanas'ev and Stesmans, 2000).", "The quick quench leaves defects in some films, such as molecules of water, or silicon with under four anions."], "this_stack": {"electron_barrier_ev": 0.061, "hole_barrier_ev": 2.763, "r2scan_gap_at_one_k_point_ev": 1.151}, "mean_of_all_stacks": {"electron_barrier_ev": 0.077, "hole_barrier_ev": 2.743, "percent_with_a_gap": 87.5}, "partly_crystallised": false, "strongest_bragg_peak_of_the_cations": 0.208, "closest_pair_across_without_hydrogen": {"atoms": "Se–O", "angstrom": 2.97}, "hydrogens_on_no_anion": 0, "oxygens_with_two_or_more_hydrogens": 3, "quench_ps": 14.1, "structure_from_learned_potential": {"lattice_angstrom": [[11.424, 0.0, 0.0], [-5.712, 9.894, 0.0], [0.0, 0.0, 26.499]], "sites_fractional": [["W", 0.191, 0.6733, 0.0557], ["Se", 0.8585, 0.3413, 0.9925], ["Se", 0.8562, 0.3385, 0.1173], ["W", 0.3586, 0.0059, 0.0554], ["Se", 0.0243, 0.6742, 0.9935], ["Se", 0.0238, 0.6726, 0.1188], ["W", 0.1911, 0.1738, 0.0558], ["Se", 0.8579, 0.839, 0.9936], ["Se", 0.8568, 0.841, 0.1185], ["W", 0.3581, 0.5067, 0.0556], ["Se", 0.0251, 0.174, 0.9928], ["Se", 0.0234, 0.173, 0.1182], ["W", 0.5246, 0.8397, 0.0547], ["Se", 0.1916, 0.5072, 0.9928], ["Se", 0.1909, 0.5062, 0.1183], ["W", 0.5246, 0.3397, 0.0552], ["Se", 0.1916, 0.0063, 0.9939], ["Se", 0.1922, 0.0074, 0.1186], ["W", 0.6907, 0.6723, 0.0559], ["Se", 0.3575, 0.3399, 0.9928], ["Se", 0.3583, 0.34, 0.1182], ["W", 0.8573, 0.0073, 0.0551], ["Se", 0.5254, 0.672, 0.9929], ["Se", 0.5246, 0.6742, 0.1183], ["W", 0.6904, 0.1726, 0.054], ["Se", 0.3572, 0.8387, 0.9923], ["Se", 0.3588, 0.8398, 0.1182], ["W", 0.8571, 0.5069, 0.0555], ["Se", 0.5235, 0.1729, 0.9918], ["Se", 0.5253, 0.1725, 0.1172], ["W", 0.0243, 0.8396, 0.0565], ["Se", 0.6912, 0.5068, 0.9927], ["Se", 0.6903, 0.5056, 0.1184], ["W", 0.0245, 0.3401, 0.0553], ["Se", 0.691, 0.0057, 0.9914], ["Se", 0.6902, 0.0074, 0.1165], ["Ta", 0.8499, 0.1703, 0.6826], ["O", 0.5632, 0.1599, 0.7267], ["N", 0.7244, 0.163, 0.8055], ["Ta", 0.7932, 0.5658, 0.6428], ["Ta", 0.1029, 0.1984, 0.62], ["O", 0.4291, 0.3181, 0.3901], ["Ta", 0.7156, 0.5166, 0.8282], ["Ta", 0.0716, 0.4358, 0.4441], ["O", 0.2321, 0.0887, 0.4349], ["O", 0.3897, 0.6514, 0.5664], ["Ta", 0.1619, 0.0977, 0.5007], ["O", 0.3028, 0.9596, 0.607], ["Ta", 0.1804, 0.5398, 0.5768], ["O", 0.6765, 0.168, 0.55], ["O", 0.6218, 0.4304, 0.3107], ["O", 0.85, 0.4803, 0.7862], ["Ta", 0.356, 0.8414, 0.5856], ["O", 0.2371, 0.9575, 0.7035], ["N", 0.7467, 0.5237, 0.4085], ["O", 0.2055, 0.8084, 0.4531], ["O", 0.0899, 0.6554, 0.309], ["O", 0.6572, 0.1217, 0.3048], ["O", 0.463, 0.6437, 0.7775], ["O", 0.6678, 0.8254, 0.5709], ["O", 0.6419, 0.8596, 0.3251], ["O", 0.4226, 0.8933, 0.5148], ["O", 0.1268, 0.706, 0.7696], ["O", 0.5133, 0.6005, 0.3459], ["O", 0.1146, 0.9275, 0.5254], ["O", 0.349, 0.2266, 0.5207], ["O", 0.2526, 0.6852, 0.6288], ["O", 0.1983, 0.5548, 0.7245], ["O", 0.6069, 0.6208, 0.429], ["O", 0.6503, 0.4538, 0.6887], ["O", 0.0865, 0.1643, 0.549], ["Ta", 0.7988, 0.3153, 0.5899], ["O", 0.5362, 0.9346, 0.6086], ["O", 0.0182, 0.4131, 0.8041], ["O", 0.2869, 0.2659, 0.6286], ["O", 0.0018, 0.5203, 0.8888], ["O", 0.9158, 0.562, 0.4956], ["O", 0.4708, 0.6443, 0.6633], ["O", 0.607, 0.9017, 0.8093], ["O", 0.469, 0.1525, 0.3319], ["O", 0.3187, 0.7906, 0.3749], ["O", 0.8845, 0.2013, 0.8789], ["O", 0.8947, 0.318, 0.4647], ["O", 0.1717, 0.713, 0.5463], ["Nb", 0.6035, 0.2764, 0.2759], ["N", 0.7209, 0.4307, 0.5898], ["O", 0.7427, 0.3947, 0.8725], ["O", 0.7733, 0.3393, 0.2419], ["O", 0.0781, 0.3776, 0.2981], ["O", 0.7066, 0.6652, 0.6319], ["O", 0.7781, 0.6981, 0.7861], ["O", 0.8972, 0.6939, 0.8669], ["O", 0.5966, 0.9611, 0.4066], ["Ta", 0.854, 0.3314, 0.8401], ["Ta", 0.5703, 0.4807, 0.3731], ["O", 0.6048, 0.5752, 0.863], ["Ta", 0.2928, 0.1098, 0.3701], ["O", 0.9831, 0.449, 0.5797], ["Ta", 0.3942, 0.8653, 0.4447], ["Ta", 0.1353, 0.7444, 0.3863], ["Ta", 0.7951, 0.0352, 0.8379], ["O", 0.0123, 0.1627, 0.6844], ["O", 0.5129, 0.4903, 0.566], ["O", 0.1302, 0.352, 0.3962], ["Ta", 0.7038, 0.0136, 0.5684], ["O", 0.4306, 0.046, 0.418], ["Ta", 0.5372, 0.309, 0.73], ["O", 0.1788, 0.1706, 0.3391], ["O", 0.6926, 0.9621, 0.2244], ["O", 0.9359, 0.1068, 0.2854], ["O", 0.7503, 0.2598, 0.6551], ["Ta", 0.581, 0.759, 0.3898], ["O", 0.2007, 0.9325, 0.3497], ["Ta", 0.017, 0.7317, 0.5338], ["Ta", 0.0488, 0.2274, 0.3402], ["O", 0.4296, 0.8458, 0.7266], ["Nb", 0.7842, 0.4189, 0.4544], ["Ta", 0.5467, 0.6568, 0.598], ["O", 0.9143, 0.0239, 0.797], ["N", 0.0431, 0.5555, 0.4055], ["N", 0.8578, 0.1354, 0.6073], ["O", 0.3929, 0.9797, 0.7979], ["O", 0.8645, 0.7545, 0.5011], ["O", 0.7041, 0.2675, 0.4006], ["N", 0.7605, 0.8617, 0.8687], ["O", 0.8768, 0.1446, 0.3747], ["Ta", 0.2187, 0.8924, 0.7681], ["Ta", 0.5701, 0.7174, 0.8428], ["O", 0.7551, 0.0203, 0.5002], ["Ta", 0.5175, 0.3303, 0.5558], ["O", 0.9471, 0.6978, 0.5963], ["O", 0.9291, 0.5692, 0.6887], ["O", 0.1106, 0.0301, 0.6316], ["Ta", 0.2917, 0.0987, 0.6491], ["Nb", 0.8494, 0.0437, 0.4388], ["O", 0.4881, 0.2396, 0.229], ["O", 0.7042, 0.0281, 0.7151], ["O", 0.4522, 0.7076, 0.8865], ["Ta", 0.0084, 0.5142, 0.7434], ["O", 0.0912, 0.9186, 0.8023], ["O", 0.0323, 0.9872, 0.8898], ["Ta", 0.5854, 0.1064, 0.3751], ["N", 0.7743, 0.8594, 0.4118], ["O", 0.1649, 0.3942, 0.6123], ["O", 0.9803, 0.7731, 0.4016], ["O", 0.4684, 0.2132, 0.6106], ["O", 0.9439, 0.3423, 0.7127], ["Ta", 0.8993, 0.8323, 0.8296], ["O", 0.6305, 0.3488, 0.4953], ["N", 0.5634, 0.3799, 0.7941], ["N", 0.0168, 0.0914, 0.4564], ["Ta", 0.742, 0.0141, 0.2859], ["Ta", 0.5712, 0.0233, 0.766], ["O", 0.1747, 0.4982, 0.5039], ["Nb", 0.819, 0.7217, 0.435], ["Ta", 0.383, 0.6677, 0.7205], ["O", 0.3569, 0.2151, 0.7105], ["O", 0.4466, 0.7284, 0.4392], ["H", 0.0336, 0.352, 0.2657], ["H", 0.1496, 0.7098, 0.2822], ["H", 0.0838, 0.5671, 0.3084], ["H", 0.7907, 0.3426, 0.206], ["H", 0.9725, 0.5879, 0.8851], ["H", 0.9917, 0.9551, 0.9228], ["H", 0.1249, 0.0077, 0.8919], ["H", 0.0895, 0.5583, 0.8729]]}, "structure_after_r2scan": {"lattice_angstrom": [[11.424, 0.0, 0.0], [-5.712, 9.894, 0.0], [0.0, 0.0, 26.499]], "sites_fractional": [["W", 0.2271, 0.6957, 0.0554], ["Se", 0.8937, 0.3629, 0.9923], ["Se", 0.8922, 0.3612, 0.1177], ["W", 0.394, 0.0286, 0.0552], ["Se", 0.0606, 0.697, 0.9928], ["Se", 0.0603, 0.6954, 0.1187], ["W", 0.2271, 0.1961, 0.0555], ["Se", 0.8927, 0.8608, 0.9937], ["Se", 0.8931, 0.8631, 0.1187], ["W", 0.3938, 0.5292, 0.0553], ["Se", 0.0609, 0.1966, 0.9921], ["Se", 0.06, 0.1958, 0.1184], ["W", 0.5605, 0.8617, 0.055], ["Se", 0.2271, 0.5293, 0.9921], ["Se", 0.227, 0.5288, 0.1183], ["W", 0.5603, 0.3621, 0.055], ["Se", 0.2272, 0.0291, 0.9927], ["Se", 0.2284, 0.03, 0.1187], ["W", 0.7257, 0.6941, 0.0561], ["Se", 0.3935, 0.3625, 0.9921], ["Se", 0.3942, 0.3625, 0.1183], ["W", 0.8936, 0.03, 0.0551], ["Se", 0.5612, 0.6947, 0.9925], ["Se", 0.5597, 0.6957, 0.1188], ["W", 0.7263, 0.1949, 0.0541], ["Se", 0.3936, 0.8616, 0.992], ["Se", 0.3945, 0.8624, 0.1183], ["W", 0.8931, 0.5295, 0.0553], ["Se", 0.5594, 0.1952, 0.9914], ["Se", 0.5615, 0.1953, 0.1175], ["W", 0.061, 0.8629, 0.0561], ["Se", 0.7267, 0.5293, 0.9921], ["Se", 0.726, 0.5275, 0.1187], ["W", 0.0606, 0.3625, 0.0552], ["Se", 0.7264, 0.0277, 0.9913], ["Se", 0.727, 0.0301, 0.1172], ["Ta", 0.8367, 0.1662, 0.6842], ["O", 0.5522, 0.1546, 0.7264], ["N", 0.7161, 0.1647, 0.8058], ["Ta", 0.7836, 0.5607, 0.6426], ["Ta", 0.0849, 0.1863, 0.6196], ["O", 0.4197, 0.3046, 0.3917], ["Ta", 0.7053, 0.5145, 0.8264], ["Ta", 0.0596, 0.4237, 0.445], ["O", 0.2208, 0.0739, 0.4361], ["O", 0.3785, 0.6426, 0.5671], ["Ta", 0.1514, 0.0899, 0.5009], ["O", 0.2903, 0.955, 0.6053], ["Ta", 0.1708, 0.5323, 0.5771], ["O", 0.6646, 0.1621, 0.5494], ["O", 0.6096, 0.4169, 0.3115], ["O", 0.8402, 0.4792, 0.7853], ["Ta", 0.3427, 0.8354, 0.5853], ["O", 0.23, 0.9522, 0.7023], ["N", 0.7356, 0.5137, 0.4093], ["O", 0.1936, 0.7996, 0.4525], ["O", 0.0786, 0.6465, 0.3081], ["O", 0.6488, 0.1118, 0.305], ["O", 0.4553, 0.6427, 0.7792], ["O", 0.6568, 0.8208, 0.5715], ["O", 0.6263, 0.8451, 0.3256], ["O", 0.4104, 0.8849, 0.5147], ["O", 0.1179, 0.7021, 0.7692], ["O", 0.4988, 0.5849, 0.3468], ["O", 0.1036, 0.9203, 0.5256], ["O", 0.3363, 0.2201, 0.5215], ["O", 0.2397, 0.6797, 0.6286], ["O", 0.1898, 0.5506, 0.7246], ["O", 0.5973, 0.6118, 0.429], ["O", 0.6389, 0.4473, 0.687], ["O", 0.0714, 0.1537, 0.5483], ["Ta", 0.788, 0.3089, 0.5898], ["O", 0.5236, 0.9304, 0.6078], ["O", 0.0101, 0.4144, 0.8043], ["O", 0.2708, 0.2573, 0.6279], ["O", 0.9902, 0.5233, 0.8884], ["O", 0.903, 0.5523, 0.4958], ["O", 0.4642, 0.6458, 0.6645], ["O", 0.603, 0.9028, 0.8105], ["O", 0.4584, 0.14, 0.3318], ["O", 0.3087, 0.7816, 0.3751], ["O", 0.8771, 0.2053, 0.879], ["O", 0.8817, 0.3098, 0.4658], ["O", 0.1606, 0.7045, 0.5454], ["Nb", 0.5943, 0.2643, 0.275], ["N", 0.71, 0.4255, 0.589], ["O", 0.7318, 0.3951, 0.8715], ["O", 0.7652, 0.3316, 0.2421], ["O", 0.0764, 0.3632, 0.2984], ["O", 0.6988, 0.6625, 0.6323], ["O", 0.7726, 0.6979, 0.7855], ["O", 0.8939, 0.6943, 0.8661], ["O", 0.5853, 0.9519, 0.407], ["Ta", 0.8464, 0.3336, 0.8415], ["Ta", 0.5591, 0.467, 0.3731], ["O", 0.5981, 0.5742, 0.8621], ["Ta", 0.2848, 0.0981, 0.3715], ["O", 0.972, 0.4427, 0.5806], ["Ta", 0.3833, 0.8567, 0.4443], ["Ta", 0.1244, 0.7346, 0.3857], ["Ta", 0.7908, 0.0364, 0.8391], ["O", 0.9956, 0.1516, 0.684], ["O", 0.5017, 0.4849, 0.5676], ["O", 0.1148, 0.3376, 0.3975], ["Ta", 0.6919, 0.0091, 0.5681], ["O", 0.4194, 0.0366, 0.4173], ["Ta", 0.5256, 0.3032, 0.7288], ["O", 0.17, 0.1579, 0.3411], ["O", 0.6808, 0.9507, 0.2252], ["O", 0.924, 0.0887, 0.2882], ["O", 0.7397, 0.2558, 0.6553], ["Ta", 0.566, 0.7446, 0.3901], ["O", 0.1911, 0.9221, 0.3496], ["Ta", 0.0062, 0.724, 0.533], ["Ta", 0.038, 0.2123, 0.3411], ["O", 0.4138, 0.8406, 0.7289], ["Nb", 0.7698, 0.4073, 0.4558], ["Ta", 0.538, 0.6536, 0.5996], ["O", 0.9094, 0.0299, 0.797], ["N", 0.0367, 0.5464, 0.4058], ["N", 0.8449, 0.1308, 0.6075], ["O", 0.385, 0.9792, 0.7993], ["O", 0.8552, 0.7492, 0.5004], ["O", 0.6913, 0.2589, 0.4018], ["N", 0.7579, 0.8618, 0.868], ["O", 0.8624, 0.135, 0.3752], ["Ta", 0.2132, 0.8889, 0.7673], ["Ta", 0.5641, 0.7178, 0.8439], ["O", 0.7431, 0.0123, 0.5], ["Ta", 0.5057, 0.3255, 0.5569], ["O", 0.9373, 0.6919, 0.5954], ["O", 0.9188, 0.5633, 0.688], ["O", 0.0959, 0.021, 0.6316], ["Ta", 0.2789, 0.0929, 0.6491], ["Nb", 0.8359, 0.033, 0.4383], ["O", 0.4793, 0.2253, 0.2283], ["O", 0.6904, 0.0219, 0.7157], ["O", 0.4488, 0.7087, 0.8884], ["Ta", 0.0007, 0.5115, 0.7441], ["O", 0.0859, 0.9177, 0.7997], ["O", 0.0335, 0.9908, 0.887], ["Ta", 0.5765, 0.0979, 0.3748], ["N", 0.7614, 0.8485, 0.4111], ["O", 0.1499, 0.384, 0.6118], ["O", 0.9679, 0.7605, 0.3997], ["O", 0.4581, 0.2085, 0.6118], ["O", 0.9341, 0.337, 0.7138], ["Ta", 0.8955, 0.8314, 0.8294], ["O", 0.6153, 0.3415, 0.4959], ["N", 0.5528, 0.3783, 0.7923], ["N", 0.0049, 0.0805, 0.4549], ["Ta", 0.7299, 0.0002, 0.2866], ["Ta", 0.5634, 0.0232, 0.7683], ["O", 0.1626, 0.4867, 0.5049], ["Nb", 0.8085, 0.7129, 0.4344], ["Ta", 0.3745, 0.665, 0.7224], ["O", 0.3443, 0.2094, 0.7101], ["O", 0.4347, 0.7187, 0.4399], ["H", 0.0479, 0.3416, 0.2636], ["H", 0.1324, 0.6997, 0.2799], ["H", 0.07, 0.5574, 0.3063], ["H", 0.7824, 0.3393, 0.2061], ["H", 0.9625, 0.5928, 0.8857], ["H", 0.0048, 0.9651, 0.9218], ["H", 0.1296, 0.0249, 0.8853], ["H", 0.082, 0.5634, 0.8762]]}, "definitions": "The barrier for holes is the channel's valence edge less the insulator's, and that for electrons is the insulator's conduction edge less the channel's. By our own rule, the glass's valence edge passes over one filled level for every 20 anions, which in oxides usually puts it 0.2 to 0.7 eV under the highest, and with nitrogen can put it further. Its conduction edge passes over up to as many empty levels that are spread over fewer than ten atoms.", "run_times": ["r²SCAN and HSE06 on the channel in our DFT code, 2 runs (3 to 12 atoms): 24 to 45 s each on 16 vCPUs (AMD EPYC, Intel Xeon).", "melt, quench and vibrations of the glass with PET-MAD, 6 runs (98 atoms): 1,876 to 2,404 s each on 4 vCPUs (AMD EPYC).", "r²SCAN relaxation of the glass in our DFT code, 6 runs (98 atoms): 237 to 510 s each on 16 vCPUs (AMD EPYC, Intel Xeon).", "levels of the glass in our DFT code, once with HSE06 and twice with dielectric-dependent PBE0, 6 runs (98 atoms): 251 to 741 s each on 16 vCPUs (AMD EPYC, Intel Xeon).", "melt and quench of the film with PET-MAD, 16 runs (130 atoms): 997 to 2,521 s each on 4 vCPUs (AMD EPYC, Intel Xeon).", "relaxation of the sheet on the film with PET-MAD and D3, 16 runs (166 atoms): 310 to 931 s each on 4 vCPUs (AMD EPYC, Intel Xeon).", "r²SCAN+rVV10 relaxation of the stack in our DFT code, 16 runs (166 atoms): 125 to 437 s each on 16 vCPUs (AMD EPYC, Intel Xeon)."]}